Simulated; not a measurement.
{"formula": "Y3MnCo8", "space_group": "R3m", "property": "Bader charges", "method": {"name": "r²SCAN, with Bader's analysis of the density", "program": "our DFT code", "known_error": "In our tests on over 100 crystals, our DFT code's and VASP's mean charges of an element differed by 0.01 e in the median, and by about 0.3 e at most, in perchlorates, where our DFT code's match a calculation with all the electrons."}, "notes": ["Sites are numbered by element in the order of the structure's list, and are given only where an element's atoms differ by 0.05 e or more.", "A Bader charge is not an oxidation state: in a salt it's usually smaller, and in an alloy it also counts how the atoms share the space.", "Our own script averages the atoms' charges, and gives any maximum of the density on a bond between two like atoms of a non-metal or metalloid to those atoms.", "Electrons between the atoms, as in an electride, count as an atom's unless the density has a maximum there.", "The remaining notes are on the crystal's structure and ground state.", "r²SCAN puts the magnetic metals Cr, Fe and Co too low in energy beside many of their compounds, so one that has been made can seem unstable, most of all where that element is among its competing phases.", "r²SCAN can give a metal moments that are too large, or that the real one lacks, and can choose the wrong order."], "structure": {"cell": {"a": 4.996, "c": 24.555}, "sites": [["Y", "3a", 0, 0, 0], ["Y", "3a", 0, 0, 0.1291], ["Y", "3a", 0, 0, 0.5088], ["Mn", "3a", 0, 0, 0.6289], ["Co", "3a", 0, 0, 0.3127], ["Co", "3a", 0, 0, 0.8167], ["Co", "9b", 0.1639, 0.8361, 0.9019], ["Co", "9b", 0.1689, 0.8311, 0.3966]], "relaxed_in": "r²SCAN", "starting_structure": "a calculated one from the Alexandria database"}, "values": {"mean_charges_e": {"Y": 1.49, "Mn": 0.38, "Co": -0.61}, "charges_of_unlike_sites_e": {"Y1": 1.53, "Y2": 1.46, "Y3": 1.48, "Co1": -0.48, "Co2": -0.73, "Co3": -0.58, "Co4": -0.64}, "mean_basin_volumes_Å3": {"Y": 14.1, "Mn": 14.1, "Co": 15.1}}, "ground_state": {"method": "r²SCAN", "program": "our DFT code", "energy_above_hull_meV_per_atom": 52, "magnetic_order": "ferromagnetic"}, "run_times": {"this_property": ["Our DFT code, r²SCAN single point with Bader charges (12 atoms, 512 k-points, spin-polarised): 65 s on 16 vCPUs (AMD EPYC)."]}}